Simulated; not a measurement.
{"formula": "Al2AmSi2O8", "space_group": "P-3c1", "property": "Bader charges", "method": {"name": "r²SCAN, with Bader's analysis of the density", "program": "our DFT code", "known_error": "In our tests on over 100 crystals, our DFT code's and VASP's mean charges of an element differed by 0.01 e in the median, and by about 0.3 e at most, in perchlorates, where our DFT code's match a calculation with all the electrons."}, "notes": ["A Bader charge is not an oxidation state: in a salt it's usually smaller, and in an alloy it also counts how the atoms share the space.", "Our own script averages the atoms' charges, and gives any maximum of the density on a bond between two like atoms of a non-metal or metalloid to those atoms.", "The values leave out spin–orbit coupling.", "The remaining notes are on the crystal's structure and ground state.", "Nearly all the compounds of Am from which the hull is built are copies of like elements' compounds, so a missing competing phase is likelier than usual.", "A partly filled 5f shell has several states in r²SCAN, and a calculation can end in one that is up to 0.1 eV per atom above the lowest, with another gap and another ranking of the magnetic orders. In our tests against measurement, r²SCAN bound trivalent americium too weakly, by about 0.8 eV for each Am atom, and tetravalent by 0.4. So it can make americium divalent where it really isn't.", "The ground state's moments on americium are the spins alone, without the orbital moments that spin–orbit coupling brings. In trivalent americium, the usual kind, the orbital moment cancels the spin, so americium may really have no moment.", "r²SCAN puts the filled 5f levels of americium too high and the empty ones too low, so the real gap may be much wider than r²SCAN's, as it was by 1.5 to 2 eV in our tests of three dioxides.", "With spin–orbit coupling a gap in r²SCAN is usually too narrow, so it needn't be nearer the real one than the gap without.", "r²SCAN can choose the wrong magnetic order, or give one to a crystal that really has none."], "caution": "The crystal's structure or ground state is in some doubt; see the notes after the results.", "values": {"mean_charges_e": {"Al": 2.58, "Am": 1.68, "Si": 3.33, "O": -1.69}, "mean_basin_volumes_Å3": {"Al": 3.5, "Am": 22.6, "Si": 2.8, "O": 17.4}}, "structure": {"cell": {"a": 5.22, "c": 15.267}, "sites": [["Al", "4d", "1/3", "2/3", 0.1449], ["Am", "2b", 0, 0, 0], ["Si", "4d", "1/3", "2/3", 0.3603], ["O", "4d", "1/3", "2/3", 0.2564], ["O", "12g", 0.0122, 0.4152, 0.3989]], "relaxed_in": "r²SCAN", "starting_structure": "a guess, made by putting other elements into another crystal's structure, with its cell estimated from like compounds, by learned potentials and a fit to DFT's volumes"}, "ground_state": {"method": "r²SCAN", "program": "our DFT code", "energy_above_hull_meV_per_atom": 1, "magnetic_order": "ferromagnetic", "kind_of_order_is_decided_in_this_method": false}, "notes_on_the_results": {"notes": ["The basins leave out 3% of the cell, where the density is under 0.001 electrons per bohr³.", "The remaining notes are on the crystal's structure and ground state.", "The magnetic order is undecided, since the lowest states are too close to rank with confidence.", "The gap depends on the order: in r²SCAN and on the same k-points, another state, with opposed spins and no net moment, has a gap that is 0.11 eV wider."]}, "run_times": {"this_property": ["Our DFT code, r²SCAN single point with Bader charges (26 atoms, 196 k-points, spin-polarised): 37 s on 16 vCPUs (Intel Xeon)."]}}